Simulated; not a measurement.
{"formula": "BaYAgTeSe2", "space_group": "Cmcm", "property": "Seebeck coefficient against doping and temperature", "of": {"carriers": "holes"}, "method": {"name": "Boltzmann equation at a constant relaxation time, on r²SCAN's bands with spin–orbit coupling and without rVV10", "program": "The DFT code and BoltzTraP2 26.3.1", "known_error": "In our only tests with gaps over 1 eV in r²SCAN, on three oxides and TiCoSb, whose gaps reach 2.2 eV, it fell short of all 14 measured coefficients, typically by a third. Our checks add no k-points between the lines that a note describes, so a value can occasionally be off by several times what they show, above all where many bands cross near an edge, as in a supercell."}, "notes": ["Each mass is that of one parabolic band with as many holes and the same conductivity or Seebeck coefficient.", "The values without an axis are for grains of all orientations side by side.", "While one sign of carrier conducts, the coefficient depends on how the relaxation time changes with energy, and not on its length. The second set of values has scattering in proportion to the density of states, which in doped crystals missed measurements by more, nearly always falling short, and sometimes had the wrong sign.", "The highest power factor is sought among the dopings of 10¹⁷ to 10²¹ per cm³ that give the coefficient the carriers' own sign, and leave the Fermi level within 0.5 eV of the gap.", "Doping only moves the Fermi level in the static crystal's bands, which is crude at 10²¹ per cm³. Phonon drag and polarons are left out, and whether the crystal can be so doped or so heated isn't calculated.", "The remaining notes are on the crystal's structure and ground state.", "r²SCAN+rVV10 puts Cu's and Ag's filled d levels too high, so such a compound's gap is typically 0.6 to 1.1 eV too narrow, and can close.", "With spin–orbit coupling a gap in r²SCAN+rVV10 is usually too narrow, so it needn't be nearer the real one than the gap without."], "structure": {"cell": {"a": 4.293, "b": 14.589, "c": 11.178}, "sites": [["Ag", "4c", 0, 0.4723, 0.25], ["Ba", "4c", 0, 0.772, 0.25], ["Y", "4a", 0, 0, 0], ["Te", "4c", 0, 0.0909, 0.25], ["Se", "8f", 0, 0.3703, 0.0561]], "relaxed_in": "r²SCAN+rVV10", "starting_structure": "a calculated one from the Open Quantum Materials Database"}, "values": {"net_doping_per_cm3": [1e+18, 1e+19, 1e+20, 1e+21], "seebeck_coefficient_microvolt_per_K": {"300 K": [437, 246, 99, 30], "600 K": [543, 347, 169, 57], "900 K": [601, 408, 221, 80]}, "seebeck_coefficient_with_scattering_by_density_of_states_microvolt_per_K": {"300 K": [371, 182, 45, 4], "600 K": [470, 275, 105, 11], "900 K": [528, 335, 152, 25]}, "seebeck_coefficient_by_axis_microvolt_per_K": {"a": {"300 K": [436, 245, 98, 29], "600 K": [542, 346, 168, 58], "900 K": [599, 407, 220, 86]}, "b": {"300 K": [416, 224, 61, 46], "600 K": [504, 308, 129, 74], "900 K": [554, 375, 194, 102]}, "c": {"300 K": [441, 250, 104, null], "600 K": [550, 354, 175, null], "900 K": [608, 413, 224, 72]}}, "conductivity_over_relaxation_time_1e18_per_ohm_m_s": {"300 K": [0.056, 0.54, 4.5, 27], "600 K": [0.045, 0.44, 4.0, 26], "900 K": [0.038, 0.38, 3.5, 25]}, "conductivity_over_relaxation_time_by_axis_1e18_per_ohm_m_s": {"a": {"300 K": [0.097, 0.94, 7.7, 44], "600 K": [0.077, 0.76, 6.8, 43], "900 K": [0.065, 0.64, 6.0, 42]}, "b": {"300 K": [0.0094, 0.089, 0.57, 2.3], "600 K": [0.0059, 0.057, 0.43, 2.2], "900 K": [0.0043, 0.041, 0.35, 2.2]}, "c": {"300 K": [0.061, 0.6, 5.2, 35], "600 K": [0.052, 0.51, 4.7, 33], "900 K": [0.045, 0.45, 4.2, 30]}}, "undoped_seebeck_coefficient_microvolt_per_K": {"600 K": 98, "900 K": 16}, "undoped_seebeck_coefficient_with_scattering_by_density_of_states_microvolt_per_K": {"600 K": 259, "900 K": 83}, "undoped_seebeck_coefficient_by_axis_microvolt_per_K": {"a": {"600 K": 19, "900 K": -52}, "b": {"600 K": -595, "900 K": -515}, "c": {"600 K": 471, "900 K": 321}}, "undoped_conductivity_over_relaxation_time_1e18_per_ohm_m_s": {"600 K": 4.9e-05, "900 K": 0.004}, "undoped_conductivity_over_relaxation_time_by_axis_1e18_per_ohm_m_s": {"a": {"600 K": 9e-05, "900 K": 0.0073}, "b": {"600 K": 1.4e-05, "900 K": 0.0011}, "c": {"600 K": 4.4e-05, "900 K": 0.0035}}, "undoped_carriers_of_each_sign_per_cm3": {"600 K": 600000000000000.0, "900 K": 5.4e+16}, "fermi_level_below_the_valence_band_top_eV": {"300 K": [-0.07, 0.0, 0.1, 0.36], "600 K": [-0.2, -0.07, 0.07, 0.35], "900 K": [-0.35, -0.17, 0.02, 0.33]}, "conductivity_mass_in_electron_masses": {"300 K": [0.5, 0.52, 0.63, 1.0], "600 K": [0.63, 0.63, 0.71, 1.1], "900 K": [0.74, 0.75, 0.8, 1.1]}, "seebeck_mass_in_electron_masses": {"300 K": [0.64, 0.66, 0.76, 1.0], "600 K": [0.74, 0.74, 0.79, 0.97], "900 K": [0.8, 0.8, 0.82, 0.93]}, "highest_power_factor_over_relaxation_time_1e10_W_per_m_K2_s": {"300 K": 4.5, "600 K": 12, "900 K": 20}, "doping_at_that_power_factor_per_cm3": {"300 K": 6e+19, "600 K": 1e+20, "900 K": 3e+20}, "seebeck_coefficient_at_that_power_factor_microvolt_per_K": {"300 K": 122, "600 K": 146, "900 K": 148}, "gap_of_these_bands_eV": 1.18}, "ground_state": {"method": "r²SCAN+rVV10", "program": "dft", "energy_above_hull_meV_per_atom": 68, "magnetic_order": "none"}, "notes_on_the_results": {"notes": ["The bands have a gap of 1.18 eV, against a gap of 1.31 eV without spin–orbit coupling.", "Within 0.3 eV of their top, the valence bands have maxima at Γ (one valley) and at Γ (one valley, 0.28 eV lower).", "The sums count the calculated bands' states within 1.2 eV of the band edges, with BoltzTraP2's limit on the Fermi function's argument (fd._FD_XMAX) set to 60. For the second set, our script finds the mean squared velocity at each energy in bins of 0.005 meV, on up to eight randomly shifted k-meshes.", "BoltzTraP2 interpolated the bands from 234 k-points that symmetry leaves distinct, and misses further points near the edges by about 1 meV. The crystal's lattice planes lie up to 11.2 Å apart, so each k-point near a band edge was put on a line of 12 across the zone, at right angles to those planes. As a check, the sums were repeated with lines of half as many, and with a Fourier series that is smoother from one line to the next, each time with other random shifts. That changes the given tables of Seebeck coefficients and conductivities by 4% or less, with a coefficient's size taken as at least 86 μV/K and at most 500. Any that it changes by over 5%, or doesn't give, is null, as is an axis's coefficient wherever its conductivity is. So is any mass or power factor that rests on one, or itself changes by over 10%, or whose best doping isn't settled.", "The undoped values hang on the gap, and the coefficient above all on the assumption that electrons and holes have the same relaxation time. At 600 and 900 K they hold only for a perfect crystal, since a real one's defects can outnumber so few carriers. At 300 K so few carriers cross the gap that they aren't given."]}, "run_times": {"this_property": ["r²SCAN single point, 2 runs (12 atoms): 10 s (24 k-points) and 21 s (120 k-points) on 4 vCPUs (AMD EPYC).", "r²SCAN single point with band energies, 2 runs (12 atoms, 24 k-points): 11 s (bands at 8 k-points) and 25 s (bands at 52 k-points) on 4 vCPUs (AMD EPYC).", "r²SCAN+SOC single point with band energies, 3 runs (12 atoms, 24 k-points): from 29 s (bands at 28 k-points) to 71 s (bands at 70 k-points) on 16 vCPUs (Intel Xeon), summing to 2.8 min.", "r²SCAN+SOC single point with band energies (12 atoms, 24 k-points, bands at 132 k-points): 2.2 min on 16 vCPUs (Intel Xeon).", "BoltzTraP2, band interpolation and Boltzmann transport, 3 runs (12 atoms, 7 bands): from 5 s to 6 s (both of those: 234 irreducible k-points) on 4 vCPUs (AMD EPYC), summing to 16 s.", "BoltzTraP2, band interpolation and search for valleys (12 atoms, 7 bands, 108 irreducible k-points): 3 s on 4 vCPUs (Intel Xeon).", "Together these used 85 vCPU-minutes."]}}